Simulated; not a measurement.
{"series": "Ions by the loss of OH from Ge(OH)3X, in the gas", "what_changes": "the ligand X", "about": "These values are gathered from the members' own records, and the series may have further members that aren't given here. A pair of members is compared in the methods that have both. The methods disagree on it if two put it in opposite orders, each by more than any stated margin, and it's otherwise too close to tell if one is within that margin. Signs are counted likewise. A percentage is null where the mean size is within the margin. Agreement between methods doesn't show that they're right.", "quantities": [{"quantity": "the threshold at 0 K of dissociative attachment, with the electron on what is lost, in eV", "methods_and_checks": ["A threshold is the least energy that an electron has to bring for the parts at rest, with no barrier or resonance calculated, and a negative one means that the step gives out energy. Single points in PySCF, in a triple-zeta basis with diffuse functions (quadruple zeta for CCSD(T)), on ωB97X-D3(BJ) structures, with a shared spin–orbit shift and, unless the value is vertical, zero-point energy. A member may never have been made. Each ion has the lowest form that any start reached. Other isomers weren't searched for, and may lie lower. Thresholds of attachment aren't checked against measurements."], "members": [{"member": "e⁻ + GeH(OH)3 → GeH(OH)2 + OH⁻ (X = H)", "ωB97M-V": 2.76, "PBE0-D3(BJ)": 2.76, "r²SCAN-D4": 2.68, "B2GP-PLYP-D3(BJ)": 2.78, "CCSD(T)": 2.84}, {"member": "e⁻ + GeMe(OH)3 → GeMe(OH)2 + OH⁻ (X = Me)", "ωB97M-V": 2.82, "PBE0-D3(BJ)": 2.82, "r²SCAN-D4": 2.74, "B2GP-PLYP-D3(BJ)": 2.83, "CCSD(T)": 2.9}, {"member": "e⁻ + GeF(OH)3 → GeF(OH)2 + OH⁻ (X = F)", "ωB97M-V": 2.68, "PBE0-D3(BJ)": 2.68, "r²SCAN-D4": 2.6, "B2GP-PLYP-D3(BJ)": 2.71, "CCSD(T)": 2.81}, {"member": "e⁻ + GeCl(OH)3 → GeCl(OH)2 + OH⁻ (X = Cl)", "ωB97M-V": 2.59, "PBE0-D3(BJ)": 2.59, "r²SCAN-D4": 2.51, "B2GP-PLYP-D3(BJ)": 2.61, "CCSD(T)": 2.7}, {"member": "e⁻ + Ge(OH)4 → Ge(OH)3 + OH⁻ (X = OH, hydroxo)", "ωB97M-V": 2.71, "PBE0-D3(BJ)": 2.71, "r²SCAN-D4": 2.63, "B2GP-PLYP-D3(BJ)": 2.73, "CCSD(T)": 2.83}], "agreement": {"margin": 0.05, "all methods": {"on_each_member's_sign": {"agree": 5, "disagree": 0}, "on_each_pair's_order": {"agree": 6, "disagree": 0, "too_close_to_tell": 4}}, "PBE0-D3(BJ) against ωB97M-V": {"on_each_member's_sign": {"agree": 5, "disagree": 0}, "on_each_pair's_order": {"agree": 8, "disagree": 0, "too_close_to_tell": 2}, "mean_difference": 0.0, "mean_absolute_difference_as_percent_of_the_mean_size": 0.0, "mean_absolute_difference_in_changes_between_members_as_percent_of_their_mean_size": 0.0}, "r²SCAN-D4 against ωB97M-V": {"on_each_member's_sign": {"agree": 5, "disagree": 0}, "on_each_pair's_order": {"agree": 8, "disagree": 0, "too_close_to_tell": 2}, "mean_difference": -0.08, "mean_absolute_difference_as_percent_of_the_mean_size": 2.9, "mean_absolute_difference_in_changes_between_members_as_percent_of_their_mean_size": 0.0}, "B2GP-PLYP-D3(BJ) against ωB97M-V": {"on_each_member's_sign": {"agree": 5, "disagree": 0}, "on_each_pair's_order": {"agree": 7, "disagree": 0, "too_close_to_tell": 3}, "mean_difference": 0.02, "mean_absolute_difference_as_percent_of_the_mean_size": 0.7, "mean_absolute_difference_in_changes_between_members_as_percent_of_their_mean_size": 7.4}, "CCSD(T) against ωB97M-V": {"on_each_member's_sign": {"agree": 5, "disagree": 0}, "on_each_pair's_order": {"agree": 7, "disagree": 0, "too_close_to_tell": 3}, "mean_difference": 0.104, "mean_absolute_difference_as_percent_of_the_mean_size": 3.8, "mean_absolute_difference_in_changes_between_members_as_percent_of_their_mean_size": 25.9}}}, {"quantity": "the threshold at 0 K of dissociative ionisation, in eV", "methods_and_checks": ["A threshold is the least energy that an electron has to bring for the parts at rest, with no barrier or resonance calculated, and a negative one means that the step gives out energy. Single points in PySCF, in a triple-zeta basis with diffuse functions (quadruple zeta for CCSD(T)), on ωB97X-D3(BJ) structures, with a shared spin–orbit shift and, unless the value is vertical, zero-point energy. A member may never have been made. Each ion has the lowest form that any start reached. Other isomers weren't searched for, and may lie lower. The check that follows covers only the members that are marked as within it. On 16 measured thresholds of dissociative ionisation (of halomethanes, three hydrides and three carbonyls), ωB97M-V is off by a mean of 0.25 eV (2.1%), which passes the limit of 3% that was set beforehand, as do its trends."], "members": [{"member": "e⁻ + GeH(OH)3 → GeH(OH)2⁺ + OH + 2 e⁻ (X = H)", "ωB97M-V": 11.9, "PBE0-D3(BJ)": 11.83, "r²SCAN-D4": 11.87, "B2GP-PLYP-D3(BJ)": 11.93, "CCSD(T)": 12.03}, {"member": "e⁻ + GeMe(OH)3 → GeMe(OH)2⁺ + OH + 2 e⁻ (X = Me)", "ωB97M-V": 11.44, "PBE0-D3(BJ)": 11.34, "r²SCAN-D4": 11.38, "B2GP-PLYP-D3(BJ)": 11.46, "CCSD(T)": 11.59}, {"member": "e⁻ + GeF(OH)3 → GeF(OH)2⁺ + OH + 2 e⁻ (X = F)", "ωB97M-V": 12.81, "PBE0-D3(BJ)": 12.71, "r²SCAN-D4": 12.74, "B2GP-PLYP-D3(BJ)": 12.82, "CCSD(T)": 12.93}, {"member": "e⁻ + GeCl(OH)3 → GeCl(OH)2⁺ + OH + 2 e⁻ (X = Cl)", "ωB97M-V": 12.28, "PBE0-D3(BJ)": 12.19, "r²SCAN-D4": 12.23, "B2GP-PLYP-D3(BJ)": 12.29, "CCSD(T)": 12.4}, {"member": "e⁻ + Ge(OH)4 → Ge(OH)3⁺ + OH + 2 e⁻ (X = OH, hydroxo)", "ωB97M-V": 12.11, "PBE0-D3(BJ)": 12.0, "r²SCAN-D4": 12.04, "B2GP-PLYP-D3(BJ)": 12.11, "CCSD(T)": 12.23}], "agreement": {"margin": 0.05, "all methods": {"on_each_member's_sign": {"agree": 5, "disagree": 0}, "on_each_pair's_order": {"agree": 10, "disagree": 0}}, "PBE0-D3(BJ) against ωB97M-V": {"on_each_member's_sign": {"agree": 5, "disagree": 0}, "on_each_pair's_order": {"agree": 10, "disagree": 0}, "mean_difference": -0.094, "mean_absolute_difference_as_percent_of_the_mean_size": 0.8, "mean_absolute_difference_in_changes_between_members_as_percent_of_their_mean_size": 2.9}, "r²SCAN-D4 against ωB97M-V": {"on_each_member's_sign": {"agree": 5, "disagree": 0}, "on_each_pair's_order": {"agree": 10, "disagree": 0}, "mean_difference": -0.056, "mean_absolute_difference_as_percent_of_the_mean_size": 0.5, "mean_absolute_difference_in_changes_between_members_as_percent_of_their_mean_size": 3.2}, "B2GP-PLYP-D3(BJ) against ωB97M-V": {"on_each_member's_sign": {"agree": 5, "disagree": 0}, "on_each_pair's_order": {"agree": 10, "disagree": 0}, "mean_difference": 0.014, "mean_absolute_difference_as_percent_of_the_mean_size": 0.1, "mean_absolute_difference_in_changes_between_members_as_percent_of_their_mean_size": 2.2}, "CCSD(T) against ωB97M-V": {"on_each_member's_sign": {"agree": 5, "disagree": 0}, "on_each_pair's_order": {"agree": 10, "disagree": 0}, "mean_difference": 0.128, "mean_absolute_difference_as_percent_of_the_mean_size": 1.1, "mean_absolute_difference_in_changes_between_members_as_percent_of_their_mean_size": 2.2}}}, {"quantity": "the threshold at 0 K of dissociative attachment, with the electron on what remains, in eV", "methods_and_checks": ["A threshold is the least energy that an electron has to bring for the parts at rest, with no barrier or resonance calculated, and a negative one means that the step gives out energy. Single points in PySCF, in a triple-zeta basis with diffuse functions (quadruple zeta for CCSD(T)), on ωB97X-D3(BJ) structures, with a shared spin–orbit shift and, unless the value is vertical, zero-point energy. A member may never have been made. Each ion has the lowest form that any start reached. Other isomers weren't searched for, and may lie lower. Thresholds of attachment aren't checked against measurements."], "members": [{"member": "e⁻ + GeH(OH)3 → GeH(OH)2⁻ + OH (X = H)", "ωB97M-V": 2.51, "PBE0-D3(BJ)": 2.52, "r²SCAN-D4": 2.5, "B2GP-PLYP-D3(BJ)": 2.64, "CCSD(T)": 2.67}, {"member": "e⁻ + GeMe(OH)3 → GeMe(OH)2⁻ + OH (X = Me)", "ωB97M-V": 2.65, "PBE0-D3(BJ)": 2.67, "r²SCAN-D4": 2.63, "B2GP-PLYP-D3(BJ)": 2.75, "CCSD(T)": 2.78}, {"member": "e⁻ + GeF(OH)3 → GeF(OH)2⁻ + OH (X = F)", "ωB97M-V": 1.45, "PBE0-D3(BJ)": 1.51, "r²SCAN-D4": 1.5, "B2GP-PLYP-D3(BJ)": 1.6, "CCSD(T)": 1.69}, {"member": "e⁻ + GeCl(OH)3 → GeCl(OH)2⁻ + OH (X = Cl)", "ωB97M-V": 1.17, "PBE0-D3(BJ)": 1.22, "r²SCAN-D4": 1.21, "B2GP-PLYP-D3(BJ)": 1.31, "CCSD(T)": 1.39}, {"member": "e⁻ + Ge(OH)4 → Ge(OH)3⁻ + OH (X = OH, hydroxo)", "ωB97M-V": 1.87, "PBE0-D3(BJ)": 1.92, "r²SCAN-D4": 1.9, "B2GP-PLYP-D3(BJ)": 2.01, "CCSD(T)": 2.09}], "agreement": {"margin": 0.05, "all methods": {"on_each_member's_sign": {"agree": 5, "disagree": 0}, "on_each_pair's_order": {"agree": 10, "disagree": 0}}, "PBE0-D3(BJ) against ωB97M-V": {"on_each_member's_sign": {"agree": 5, "disagree": 0}, "on_each_pair's_order": {"agree": 10, "disagree": 0}, "mean_difference": 0.038, "mean_absolute_difference_as_percent_of_the_mean_size": 2.0, "mean_absolute_difference_in_changes_between_members_as_percent_of_their_mean_size": 3.2}, "r²SCAN-D4 against ωB97M-V": {"on_each_member's_sign": {"agree": 5, "disagree": 0}, "on_each_pair's_order": {"agree": 10, "disagree": 0}, "mean_difference": 0.018, "mean_absolute_difference_as_percent_of_the_mean_size": 1.6, "mean_absolute_difference_in_changes_between_members_as_percent_of_their_mean_size": 4.7}, "B2GP-PLYP-D3(BJ) against ωB97M-V": {"on_each_member's_sign": {"agree": 5, "disagree": 0}, "on_each_pair's_order": {"agree": 10, "disagree": 0}, "mean_difference": 0.132, "mean_absolute_difference_as_percent_of_the_mean_size": 6.8, "mean_absolute_difference_in_changes_between_members_as_percent_of_their_mean_size": 2.7}, "CCSD(T) against ωB97M-V": {"on_each_member's_sign": {"agree": 5, "disagree": 0}, "on_each_pair's_order": {"agree": 10, "disagree": 0}, "mean_difference": 0.194, "mean_absolute_difference_as_percent_of_the_mean_size": 10.1, "mean_absolute_difference_in_changes_between_members_as_percent_of_their_mean_size": 7.0}}}]}